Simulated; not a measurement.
{"step": "CCCH2CH(O)O* + O* → CCCHCH(O)O* + OH*", "face": "W(110)", "about": "Part of a network of reactions for the thermal atomic layer deposition of W on itself. The slab was cut from the crystal at rev-vdW-DF2's lattice (a = 3.172 Å), and is 6.7 Å thick, with its lowest 50% of atoms held. In rev-vdW-DF2's tests of this slab with Cl, CO and an adatom, a finer k-mesh than the energies' moved an energy of adsorption by up to 0.04 eV (2.1%), a wider cell (where the site was the same) by 0.010 eV (0.5%), and more held layers by 0.02 eV (0.8%), where the percentages are of those energies' mean size.", "method": "Plane-wave PAW DFT in our DFT code. rev-vdW-DF2 made the structures and vibrations, from starts that learned potentials proposed, and r²SCAN+rVV10, optB88-vdW and RPBE are single points on those structures. optB88-vdW is close kin to rev-vdW-DF2, so their agreement shows little, and RPBE has no dispersion, so it binds large fragments too weakly. A star marks what is adsorbed. Each fragment is alone in its cell on a clean face, where a film that grows is crowded and rough. Energies are electronic, with no zero-point energy unless they say so. The slab is W64, with its lowest 32 atoms held, in a cell of 1.14 nm² by 22.5 Å, with a dipole correction. Its k-mesh is 3×3 for structures and 3×3 for energies, which are extrapolated from a Gaussian smearing of 0.2 eV. Each energy had a search for lower electronic states. rev-vdW-DF2's also tested for a magnet, and the other methods have spin only where it found one. Wavenumbers are with the slab held still, so by the reduced mass the stretch of a bond to one of its atoms is too low, by up to about half where that atom is much the lighter. Reactants and products are each at their lowest found, and apart, from runs that aren't among those timed here. Atoms count as bonded within 1.22 times the sum of their covalent radii plus 0.1 Å, and hollows of different stacking aren't told apart.", "search": "The learned potential PET-MAD began 18 scans and 40 guesses with the bonds half made, and refined the lowest, which it also tried at 24 other places. Another learned potential climbed from 32 copies of the lowest tops. DFT tried 2 of the lowest paths, and a lower one may exist. Moves between sites and conformers are taken to be faster than the step. One calculator jumped between all these structures, which is the likely cause of any warning on its trajectory's energy.", "known_errors": ["Against 15 barriers of small molecules on Ru, Rh, Ir and NiAl, derived from measurements (three are those of functionals that match molecular beams, one of them RPBE), the mean absolute error was 0.41 eV (46% of the mean size) in rev-vdW-DF2, 0.50 (55%) in r²SCAN+rVV10, 0.35 (39%) in optB88-vdW and 0.16 (18%) in RPBE. On average rev-vdW-DF2 put the 7 from the gas 0.56 eV (77%) too low, the 5 splittings on the surface 0.29 eV (31%) too low and the 3 recombinations 0.28 eV (22%) too high. In rev-vdW-DF2, 29 differences between them of over 0.2 eV (0.87 on average) were 58% off, and 86% had the right sign. So rev-vdW-DF2 missed our pass mark (0.2 eV and 25%, with differences under 50% off and 85% right in sign). RPBE met it. Trends between faces are barely tested. No measured case had a halogen, a precursor or a large ligand, or was on Mo or a silicide.", "A random 162 steps were searched again on PET-MAD alone, about three times as hard and from another seed. In rev-vdW-DF2 its top was over 0.1 eV lower (about 14% of a typical barrier) in 24, and that much higher in 11. Only 10 of the lower ones were converged saddles that lead to the products, and those were at most 0.5 eV lower.", "As a test of the program alone, VASP made r²SCAN+rVV10 single points on the same structures for 1099 steps of smaller fragments without spin. Its barriers differed from our DFT code's by a mean 0.004 eV (0.6% of their mean size), and by at most 0.03."], "outcome": "The top is a saddle that was converged on DFT's forces, with a negative curvature along its mode. DFT relaxations from its two sides gave the structures before and after it. Those could stop at 0.05 eV/Å, so either may be a shelf and no true minimum.", "top_above_the_reactants_eV": {"rev-vdW-DF2": 2.11, "r²SCAN+rVV10": 2.18, "optB88-vdW": 2.25, "RPBE": 2.33, "range": "0.22 eV, 10% of their mean size (0.14 eV without RPBE)"}, "reaction_energy_eV": {"rev-vdW-DF2": 1.43, "r²SCAN+rVV10": 1.42, "optB88-vdW": 1.51, "RPBE": 1.6, "range": "0.18 eV, 12% of their mean size (0.09 eV without RPBE)", "signs": "agree"}, "rates": {"about": "By transition-state theory, at kT/h over the highest in free energy of the top and the two sides, with no tunnelling, diffusion or count of equivalent paths. Where two fragments meet, a constant is per site, and is to be multiplied by both coverages. The adsorbate's atoms vibrate harmonically on a rigid slab, with imaginary modes and those under 50 cm⁻¹ raised to that, which understates the entropy of what is loosely bound.", "°C": [200, 300, 400], "forward": {"rev-vdW-DF2_zero_point_change_to_the_top_eV": -0.17, "rev-vdW-DF2_prefactor_over_the_top_at_300_°C_per_s": "6.3e+12", "log10_rate_constant_per_s": {"rev-vdW-DF2": [-8.0, -4.3, -1.7], "r²SCAN+rVV10": [-8.7, -4.9, -2.2], "optB88-vdW": [-9.4, -5.5, -2.7], "RPBE": [-10.3, -6.2, -3.4], "range": [2.3, 1.9, 1.7], "range_without_RPBE": [1.4, 1.2, 1.0]}}, "backward": {"rev-vdW-DF2_zero_point_change_to_the_top_eV": -0.12, "rev-vdW-DF2_prefactor_over_the_top_at_300_°C_per_s": "4.8e+12", "log10_rate_constant_per_s": {"rev-vdW-DF2": [6.6, 7.7, 8.4], "r²SCAN+rVV10": [5.8, 7.0, 7.8], "optB88-vdW": [6.1, 7.3, 8.1], "RPBE": [6.2, 7.3, 8.1], "range": [0.8, 0.7, 0.6], "range_without_RPBE": [0.8, 0.7, 0.6]}}}, "in_rev-vdW-DF2": {"apart": {"CCCH2CH(O)O*": "C to 3 W (×2); O to 1 W; O to 2 W", "O*": "O to 3 W", "CCCHCH(O)O*": "C to 3 W (×2); C to 1 W; O to 2 W (×2)", "OH*": "O to 3 W"}, "along_the_path": {"before": {"eV_against_the_top_on_the_structures_mesh": -1.99, "parting_C3–H5_Å": 1.1, "forming_H5–O10_Å": 2.77, "bonded": "C to 3 W (×2); O to 2 W (×2); O to 3 W"}, "top": {"eV_against_the_top_on_the_structures_mesh": 0.0, "parting_C3–H5_Å": 1.48, "forming_H5–O10_Å": 1.21, "bonded": "C to 3 W (×2); C to 1 W; H to 1 W; O to 2 W (×2); O to 3 W"}, "after": {"eV_against_the_top_on_the_structures_mesh": -0.53, "parting_C3–H5_Å": 2.53, "forming_H5–O10_Å": 0.98, "bonded": "C to 3 W (×2); C to 1 W; O to 2 W (×3)"}}, "at_the_top": {"bonds_to_the_slab_Å": {"C1–W(s)": [2.01, 2.24, 2.25], "C2–W(s)": [2.19, 2.26, 2.28], "C3–W(s)": [2.35], "H5–W(s)": [2.13], "O8–W(s)": [2.14, 2.16], "O9–W(s)": [2.14, 2.15], "O10–W(s)": [2.05, 2.08, 2.51]}, "own_bonds_Å": {"C1–C2": 1.39, "C2–C3": 1.49, "C3–C6": 1.52, "C6–O8": 1.44, "C6–O9": 1.46, "H5–O10": 1.21}, "bader_charge_e": -3.49, "bader_charges_e": {"C1": -0.77, "C2": -0.6, "C3": -0.27, "C6": 0.86, "O8": -1.06, "O9": -1.08, "O10": -1.13}, "work_function_eV": {"clean": 5.02, "with_it": 4.56}, "d_band_centre_of_the_bonded_atoms_when_clean_eV": 0.0, "largest_move_of_a_slab_atom_Å": 0.16, "wavenumbers_cm-1": "1306i 179 234 283 335 351 364 393 400 413 428 463 519 549 611 645 718 772 844 866 940 993 1139 1231 1255 1282 1382 1415 2937 2965", "structure_Å": "C1 0.00 0.00 1.39; C2 1.15 -0.78 1.46; C3 1.96 -1.72 2.27; H4 2.29 -1.30 3.23; H5 3.34 -1.34 1.90; C6 1.31 -3.10 2.42; H7 1.19 -3.41 3.46; O8 0.03 -3.12 1.77; O9 2.00 -4.19 1.74; O10 4.26 -0.71 1.44; W(s) -1.28 0.85 0.09; W(s) -0.36 -1.81 0.10; W(s) 1.49 0.92 0.00; W(s) 2.47 -1.69 -0.02; W(s) 0.57 -4.40 0.14; W(s) 3.35 -4.34 0.08; W(s) 4.26 0.86 0.07; W(s) 5.28 -1.78 0.01"}}, "run_times": ["a search for a fragment's poses with the learned potential PET-MAD (73 atoms): 524 s on 16 vCPUs (Intel Xeon).", "a search for a step's saddles with the learned potential PET-MAD (74 atoms): 1,088 s on 16 vCPUs (AMD EPYC).", "rev-vdW-DF2 search for a saddle and its ends in our DFT code, with the learned potential PET-MAD choosing the steps (74 atoms): 1,895 s on 16 vCPUs (Intel Xeon).", "rev-vdW-DF2 relaxation of a slab in our DFT code (64 atoms): 78 s on 16 vCPUs (Intel Xeon).", "rev-vdW-DF2 single point on a slab in our DFT code, with a search for lower electronic states, 3 runs (64 to 74 atoms): 35 to 748 s each on 16 vCPUs (AMD EPYC, Intel Xeon).", "r²SCAN+rVV10 single point on a slab in our DFT code, with a search for lower electronic states, 2 runs (64 to 74 atoms): 196 to 468 s each on 16 vCPUs (Intel Xeon).", "optB88-vdW single point on a slab in our DFT code, with a search for lower electronic states, 2 runs (64 to 74 atoms): 75 to 79 s each on 16 vCPUs (AMD EPYC, Intel Xeon).", "RPBE single point on a slab in our DFT code, with a search for lower electronic states, 2 runs (64 to 74 atoms): 36 to 64 s each on 16 vCPUs (AMD EPYC).", "searches for saddles and their ends with a learned potential, and not DFT (74 atoms): 29 s on one shared H100.", "rev-vdW-DF2 force constants of an adsorbate by finite differences in our DFT code, 2 runs (74 atoms): 716 to 963 s each on 16 vCPUs (AMD EPYC)."]}